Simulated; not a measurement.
{"formula": "Ta3W", "space_group": "Immm", "property": "surface energy and work function", "of": {"face": "(1 0 1)", "termination": "half a plane of W, with Ta at 0.80 Å beneath it as cut"}, "method": {"name": "r²SCAN on a slab", "program": "dft", "known_error": "In our r²SCAN tests, work functions were 0.2 eV too low on average and up to 0.7 (37 faces of 16 crystals), and five elements' mean surface energies within 21% of measurement; compounds' are untested."}, "notes": ["The surface stress is rough: in our test on one face of a metal, it went from 0.8 to 1.9 N/m with the mesh and the thickness.", "The cut leaves half of one plane on each side, and a face that ends in a whole plane can have very different values.", "The cut breaks 30.8 Ta–Ta (2.83 to 3.26 Å), 26.4 Ta–W (2.76 to 3.33 Å) and 4.4 W–W (3.26 Å) bonds per nm², for the two new faces together.", "The slab is bare and stoichiometric. A learned potential (PET-OMat) chose its cut and starting positions, from which r²SCAN relaxed it. A reconstruction may have been missed, and no other thickness was tried.", "The values leave out spin–orbit coupling."], "values": {"surface_energy_J_per_m2": 3.17, "work_function_eV": 3.85, "tensile_surface_stress_averaged_over_directions_N_per_m": 2.9, "outer_atoms_move_out_from_slab_middle_A": {"W": -0.28}}, "structure": {"cell": {"a": 3.258, "b": 4.622, "c": 9.263}, "sites": [["Ta", "2a", 0, 0, 0], ["Ta", "4j", 0.5, 0, 0.2593], ["W", "2c", 0.5, 0.5, 0]], "relaxed_in": "r²SCAN", "starting_structure": "a calculated one from the Alexandria database", "slab": {"atoms": 40, "thickness_A": 15.4, "surface_cell": {"a": 5.43, "b": 8.5, "gamma": 100.1}}}, "ground_state": {"method": "r²SCAN", "program": "dft", "energy_above_hull_meV_per_atom": 0, "magnetic_order": "none"}, "notes_on_the_results": {"notes": ["Another cut of this face gives 3.19 J/m², as the mean of its two sides."]}, "run_times": {"this_property": ["The learned potential PET-OMat, first guess at the structure, which DFT may not use (4 atoms): 6 s on 4 vCPUs (AMD EPYC).", "The learned potential PET-OMat, screening and relaxations of candidate slabs, 4 runs (at most 112 atoms): from 21 s (1 face) to 85 s (13 faces) on 16 vCPUs (AMD EPYC), summing to 2.6 min.", "r²SCAN relaxation in a fixed cell, 5 runs (cell with vacuum): from 19 s (12 atoms, 96 k-points, 4 steps) to 71 s (40 atoms, 35 k-points, 6 steps) on 16 vCPUs (AMD EPYC), summing to 3.9 min.", "r²SCAN single point, 4 runs: from 22 s (4 atoms, 3,168 k-points) to 95 s (12 atoms, 204 k-points, cell with vacuum) on 4 vCPUs (AMD EPYC), summing to 2.9 min.", "r²SCAN single point, 6 runs: from 23 s (8 atoms, 1,632 k-points) to 69 s (32 atoms, 102 k-points, cell with vacuum) on 16 vCPUs (AMD EPYC), summing to 4.9 min.", "Together these used 3.2 vCPU-hours.", "These runs were for 5 cuts of its faces together."]}}